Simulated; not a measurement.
{"formula": "ScCo6Ge4", "space_group": "P-6m2", "property": "altermagnetism and spin splitting", "method": {"name": "r²SCAN", "program": "dft", "known_error": "Its classing of a given order agreed with a second analysis for all 137 antiferromagnets in our tests, so it is as sure as the calculated order and structure."}, "notes": ["The remaining notes are on the crystal's structure and ground state.", "r²SCAN puts the magnetic metals Cr, Fe and Co too low in energy beside many of their compounds, so one that has been made can seem unstable, most of all where that element is among its competing phases.", "r²SCAN can give a metal moments that are too large, or that the real one lacks, and can choose the wrong order."], "caution": "The crystal's structure or ground state is in some doubt; see the notes after the results.", "values": {"is_altermagnet": false, "largest_spin_moment_within_a_sphere_μB": 0.96}, "structure": {"cell": {"a": 6.706, "c": 3.645}, "sites": [["Sc", "1a", 0, 0, 0], ["Co", "3j", 0.5375, 0.4625, 0], ["Co", "3k", 0.206, 0.794, 0.5], ["Ge", "1c", "1/3", "2/3", 0], ["Ge", "3k", 0.8106, 0.1894, 0.5]], "relaxed_in": "r²SCAN", "starting_structure": "a calculated one, made by putting other elements into a structure from the Materials Project or the Crystallography Open Database and relaxing it with the learned potential PET-OMat"}, "ground_state": {"method": "r²SCAN", "program": "dft", "energy_above_hull_meV_per_atom": 49, "magnetic_order": "antiferromagnetic"}, "notes_on_the_results": {"notes": ["In the calculated order, spins are parallel out to 2.60 Å, and opposed in 1/3 of the Co1–Co2 pairs at 2.76 Å and in none of the Co1–Co1 pairs at 3.65 Å. An element's sites are numbered as they come in the structure. The real crystal's pattern can be another.", "It isn't an altermagnet, since a translation takes one spin's atoms to the other's, which makes the two spins' bands the same at every k-point. None of the orders that were searched is one.", "The remaining notes are on the crystal's structure and ground state.", "In its magnetic order, a distortion shifts atoms by up to 0.03 Å, which is averaged out in the structure that is given."]}}